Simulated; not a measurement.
{"formula": "Sr2InTaO6", "space_group": "Fm-3m", "property": "dielectric response", "method": {"name": "r²SCAN perturbation theory, at 0 K", "program": "dft"}, "notes": ["The indices and the reflectance, at normal incidence, hold well below the gap and above the vibrations, and the polarisability is by Clausius and Mossotti's relation.", "Tensors have x along a and y in the plane of a and b, and a Born tensor is that of the atom at its site's listed position, with a row for each direction of the field.", "The listed frequencies are harmonic, at Γ and transverse, with each degenerate set given once, and a negative one is imaginary. Stability away from Γ wasn't calculated.", "The values leave out spin–orbit coupling.", "The remaining notes are on the crystal's structure and ground state.", "In a wide-gap oxide of Ti, V, Nb, Ta, Mo or W, the gap in r²SCAN is typically 0 to 15% below the measured edge of absorption, by our tests.", "With spin–orbit coupling a gap in r²SCAN is usually too narrow, so it needn't be nearer the real one than the gap without."], "caution": "Some of these results are doubtful; see the notes after them.", "values": {"static_permittivity": null, "electronic_permittivity": 4.05, "ionic_permittivity": null, "refractive_index": 2.01, "principal_refractive_indices": [2.013, 2.013, 2.013], "birefringence": 0.0, "reflectance_below_the_gap": 0.113, "electronic_polarisability_Å3_per_formula_unit": 16.4, "static_permittivity_tensor": null, "electronic_permittivity_tensor": [[4.05, 0, 0], [0, 4.05, 0], [0, 0, 4.05]], "born_charges_e": [{"site": "Sr", "mean": 2.56}, {"site": "In", "mean": 3.92}, {"site": "Ta", "mean": 6.46}, {"site": "O", "mean": -2.58, "tensor": [[-4.1, 0, 0], [0, -1.82, 0], [0, 0, -1.82]]}], "infrared_active_frequencies_cm-1": [55, 221, 257, 644], "permittivity_that_each_adds": null, "other_optical_frequencies_cm-1": [-168, 88, 169, 388, 624, 877], "highest_polar_longitudinal_frequency_cm-1": 781}, "structure": {"cell": {"a": 8.174}, "sites": [["Sr", "8c", 0.25, 0.25, 0.25], ["In", "4a", 0, 0, 0], ["Ta", "4b", 0.5, 0.5, 0.5], ["O", "24e", 0.2589, 0, 0]], "relaxed_in": "r²SCAN", "starting_structure": "a calculated one from the Materials Project"}, "ground_state": {"method": "r²SCAN", "program": "dft", "energy_above_hull_meV_per_atom": 38, "magnetic_order": "none"}, "notes_on_the_results": {"notes": ["The static permittivity is too unsure to count as a result. A vibration at Γ is imaginary, at 168i cm⁻¹, so in r²SCAN the crystal would distort, unless zero-point motion or heat holds it. The ions' response holds only at a minimum. Moving the atoms along the vibration at 168i cm⁻¹ would lower the space group to I4/m, R-3 or C2/m, or further, depending on how its components are combined. As calculated, the static permittivity would be 94.5.", "The lowest optical vibration's kinetic energy is 100% O, and the highest one's 100% O.", "The structure's symmetry forbids piezoelectricity.", "The remaining notes are on the crystal's structure and ground state.", "The crystal lies 38 meV per atom above another structure of this formula, a measured one (COD 1544359) in space group P2_1/c."], "on_the_method": {"known_error": "In our tests against measurements, in r²SCAN, electronic permittivities under 5, in transition metals' compounds, were typically 10% off (4 crystals)."}}, "run_times": {"this_property": ["r²SCAN DFPT Γ-point phonons, permittivity and Born charges with their ground state (10 atoms, 4×4×4 k-mesh, further k-points of its own for the field's response): 38 s on 4 vCPUs (AMD EPYC)."]}}